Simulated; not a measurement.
{"formula": "MnC4H4O4·4H2O", "space_group": "P-1", "property": "phonon spectrum", "method": {"name": "harmonic phonons by finite displacements in r²SCAN+U+rVV10", "program": "The DFT code for the forces and phonopy 4.13 for the interpolation, with our own scripts for the force constants and sums", "known_error": "In our tests of r²SCAN on magnetic insulators, mostly with a U, the highest optical frequency at Γ, without any longitudinal shift, was typically 1% from the measured one and at worst 35% (17 crystals), and the entropy, which lacks the spins' part, up to 22% too low (4)."}, "notes": ["The force constants are from frozen waves at 8 distinct wavevectors, on a superlattice that is at least 10 Å across.", "The LO–TO splitting is from Born charges and ε∞ found by perturbation theory with PBEsol+U, on the crystal as relaxed in PBEsol+U, with a U of 3.9 eV on Mn, so the longitudinal modes and the highest frequency are less sure than the rest.", "The optical frequencies at Γ are without the shift of the longitudinal modes.", "The sums over the modes are given whether or not the crystal survives to each temperature, and leave out anharmonicity, thermal expansion and the spins' part.", "An instability between the calculated wavevectors could be missed, as could a weak one to a uniform strain.", "The Debye temperature is that of a Debye spectrum with the same mean frequency, and can lie far from the usual one, which rests on the sound waves.", "The dispersion's lines are in the reciprocal axes of the conventional cell, and run from Γ up to the wave that doubles the primitive cell. A point with * is interpolated, which is least sure for the lowest branches, and can make a real mode imaginary. At ζ = 0 the longitudinal modes have their shift for that direction.", "Wavevectors q are in the reciprocal axes of the conventional cell.", "The remaining notes are on the crystal's structure and ground state.", "In our tests on oxides of divalent Mn or Ni, the gap in r²SCAN with a U was mostly too narrow, by up to 1.8 eV.", "r²SCAN+U+rVV10 can choose the wrong magnetic order, or give one to a crystal that really has none."], "caution": "Some of these results are doubtful; see the notes after them.", "structure": {"cell": {"a": 5.212, "b": 5.298, "c": 7.781, "alpha": 84.19, "beta": 76.22, "gamma": 78.66}, "sites": [["Mn", "1a", 0, 0, 0], ["H", "2i", 0.1312, 0.3205, 0.3484], ["H", "2i", 0.1525, 0.4389, 0.6504], ["H", "2i", 0.2019, 0.4496, 0.058], ["H", "2i", 0.2725, 0.8396, 0.6414], ["H", "2i", 0.4299, 0.259, 0.9465], ["H", "2i", 0.442, 0.9974, 0.7102], ["C", "2i", 0.0309, 0.5083, 0.4002], ["C", "2i", 0.2109, 0.6978, 0.3154], ["O", "2i", 0.2351, 0.2872, -0.0006], ["O", "2i", 0.2515, 0.7276, 0.1452], ["O", "2i", 0.3006, 0.8919, 0.7518], ["O", "2i", 0.3162, 0.8138, 0.4039]], "relaxed_in": "r²SCAN+U+rVV10 (U = 1.7 eV on Mn)", "starting_structure": "a measured one from the Crystallography Open Database"}, "values": {"has_imaginary_modes": null, "highest_frequency_cm-1": 3536, "optical_frequencies_at_gamma_cm-1": [72, 86, 92, 109, 122, 128, 139, 140, 154, 165, 169, 188, 195, 223, 226, 253, 262, 293, 302, 319, 356, 417, 423, 444, 568, 574, 591, 598, 598, 623, 665, 674, 704, 709, 724, 746, 763, 766, 807, 823, 834, 837, 953, 966, 1052, 1122, 1204, 1238, 1320, 1338, 1399, 1424, 1447, 1461, 1566, 1595, 1643, 1698, 1710, 1740, 3013, 3024, 3052, 3070, 3231, 3254, 3321, 3331, 3413, 3427, 3466, 3478], "highest_longitudinal_frequency_at_gamma_cm-1": 3536, "frequencies_at_zone_boundary_cm-1": {"q = (0, 0, 1/2)": [13, 64, 74, 82, 92, 108, 113, 119, 123, 141, 147, 157, 169, 170, 182, 195, 218, 236, 237, 267, 296, 310, 324, 344, 399, 428, 456, 571, 583, 588, 600, 609, 614, 652, 688, 695, 711, 731, 750, 751, 767, 801, 825, 837, 863, 953, 965, 1052, 1121, 1204, 1246, 1321, 1344, 1415, 1425, 1449, 1462, 1596, 1605, 1651, 1697, 1726, 1732, 3013, 3024, 3052, 3070, 3230, 3264, 3323, 3333, 3415, 3438, 3474, 3497], "q = (1/2, 0, 0)": [45, 51, 72, 86, 97, 99, 116, 120, 129, 141, 143, 162, 162, 185, 195, 196, 221, 222, 240, 259, 300, 329, 341, 347, 374, 416, 469, 565, 581, 585, 601, 607, 623, 667, 688, 698, 740, 741, 747, 748, 763, 806, 815, 830, 837, 956, 966, 1048, 1121, 1203, 1241, 1321, 1336, 1401, 1421, 1449, 1455, 1577, 1592, 1652, 1703, 1707, 1733, 3013, 3024, 3052, 3070, 3229, 3281, 3322, 3380, 3421, 3423, 3464, 3484], "q = (1/2, 1/2, 0)": [55, 76, 85, 91, 102, 107, 111, 117, 119, 130, 158, 160, 162, 173, 185, 197, 217, 234, 246, 284, 299, 305, 337, 344, 380, 412, 485, 565, 579, 584, 597, 613, 617, 661, 699, 704, 714, 725, 736, 764, 778, 793, 796, 838, 849, 954, 965, 1044, 1121, 1202, 1241, 1318, 1333, 1400, 1426, 1446, 1447, 1583, 1597, 1678, 1680, 1717, 1732, 3014, 3024, 3052, 3070, 3238, 3264, 3324, 3345, 3430, 3445, 3470, 3473], "q = (1/2, 1/2, 1/2)": [57, 63, 78, 85, 93, 97, 108, 118, 122, 141, 149, 156, 166, 166, 180, 214, 223, 226, 272, 274, 304, 310, 327, 350, 369, 444, 447, 567, 574, 590, 595, 607, 622, 672, 691, 702, 720, 733, 738, 745, 785, 787, 815, 825, 854, 952, 966, 1044, 1121, 1202, 1242, 1320, 1332, 1397, 1427, 1446, 1448, 1585, 1592, 1663, 1704, 1711, 1733, 3014, 3024, 3052, 3070, 3238, 3260, 3326, 3339, 3427, 3431, 3477, 3484], "q = (0, 1/2, 0)": [58, 65, 88, 91, 96, 97, 116, 121, 128, 143, 150, 156, 162, 165, 194, 196, 220, 226, 240, 279, 290, 296, 309, 367, 406, 426, 458, 566, 577, 578, 602, 609, 626, 674, 683, 698, 714, 732, 754, 755, 773, 795, 815, 840, 856, 953, 966, 1049, 1122, 1204, 1243, 1318, 1334, 1402, 1420, 1449, 1457, 1581, 1589, 1657, 1687, 1718, 1732, 3013, 3024, 3052, 3070, 3238, 3242, 3322, 3342, 3418, 3461, 3464, 3482], "q = (1/2, 0, 1/2)": [61, 70, 81, 92, 107, 117, 118, 124, 131, 138, 146, 147, 166, 180, 188, 195, 205, 222, 240, 287, 298, 298, 334, 362, 403, 408, 447, 566, 577, 589, 603, 614, 618, 660, 695, 702, 731, 741, 742, 746, 787, 790, 815, 831, 836, 956, 967, 1048, 1121, 1203, 1243, 1321, 1335, 1398, 1421, 1450, 1455, 1588, 1591, 1666, 1689, 1712, 1733, 3013, 3024, 3052, 3070, 3229, 3278, 3339, 3341, 3420, 3426, 3472, 3485], "q = (0, 1/2, 1/2)": [68, 78, 79, 90, 94, 102, 115, 127, 129, 136, 147, 154, 156, 178, 183, 200, 209, 232, 253, 269, 283, 299, 340, 341, 389, 444, 452, 564, 584, 588, 597, 613, 622, 658, 673, 709, 720, 738, 739, 760, 774, 797, 810, 832, 866, 956, 964, 1049, 1121, 1203, 1240, 1319, 1341, 1400, 1423, 1450, 1453, 1584, 1590, 1646, 1708, 1712, 1730, 3013, 3024, 3052, 3070, 3238, 3244, 3322, 3342, 3418, 3437, 3463, 3510]}, "dispersion_cm-1": {"(ζ, 0, 0)": {"ζ = 0": [0, 0, 0, 72, 86, 92, 111, 122, 128, 139, 140, 161, 169, 184, 188, 195, 223, 228, 253, 262, 293, 315, 319, 360, 417, 423, 444, 568, 579, 591, 598, 600, 626, 666, 674, 706, 709, 742, 746, 763, 766, 814, 825, 834, 838, 953, 966, 1052, 1121, 1204, 1238, 1320, 1338, 1405, 1424, 1447, 1461, 1570, 1595, 1645, 1703, 1710, 1740, 3013, 3024, 3052, 3070, 3231, 3277, 3321, 3389, 3413, 3432, 3466, 3488], "ζ = 1/4*": [32, 35, 72, 84, 87, 99, 113, 121, 131, 133, 142, 158, 165, 173, 193, 197, 217, 225, 250, 274, 288, 313, 334, 362, 390, 421, 457, 568, 579, 586, 600, 606, 625, 660, 685, 696, 729, 741, 749, 755, 765, 806, 819, 833, 839, 955, 966, 1050, 1121, 1204, 1240, 1320, 1337, 1403, 1423, 1448, 1458, 1574, 1593, 1649, 1702, 1709, 1736, 3013, 3024, 3052, 3070, 3230, 3279, 3321, 3384, 3416, 3429, 3465, 3486], "ζ = 1/2": [45, 51, 72, 86, 97, 99, 116, 120, 129, 141, 143, 162, 162, 185, 195, 196, 221, 222, 240, 259, 300, 329, 341, 347, 374, 416, 469, 565, 581, 585, 601, 607, 623, 667, 688, 698, 740, 741, 747, 748, 763, 806, 815, 830, 837, 956, 966, 1048, 1121, 1203, 1241, 1321, 1336, 1401, 1421, 1449, 1455, 1577, 1592, 1652, 1703, 1707, 1733, 3013, 3024, 3052, 3070, 3229, 3281, 3322, 3380, 3421, 3423, 3464, 3484]}, "(0, ζ, 0)": {"ζ = 0": [0, 0, 0, 72, 86, 92, 110, 122, 132, 140, 142, 155, 167, 169, 188, 211, 223, 228, 253, 269, 293, 304, 319, 357, 422, 423, 444, 568, 574, 591, 598, 600, 628, 671, 674, 704, 709, 731, 746, 763, 766, 812, 828, 834, 848, 953, 966, 1052, 1121, 1204, 1238, 1320, 1338, 1404, 1424, 1449, 1461, 1578, 1595, 1647, 1700, 1710, 1740, 3013, 3024, 3052, 3070, 3231, 3255, 3321, 3343, 3413, 3466, 3468, 3482], "ζ = 1/4*": [35, 43, 67, 84, 91, 100, 115, 121, 128, 137, 142, 153, 165, 177, 183, 201, 219, 236, 247, 273, 292, 302, 313, 362, 411, 426, 452, 566, 576, 585, 601, 603, 629, 673, 676, 703, 711, 731, 749, 760, 768, 805, 820, 838, 853, 953, 966, 1050, 1122, 1204, 1240, 1320, 1336, 1403, 1422, 1449, 1459, 1579, 1592, 1652, 1693, 1714, 1736, 3013, 3024, 3052, 3070, 3233, 3250, 3322, 3342, 3415, 3463, 3467, 3482], "ζ = 1/2": [58, 65, 88, 91, 96, 97, 116, 121, 128, 143, 150, 156, 162, 165, 194, 196, 220, 226, 240, 279, 290, 296, 309, 367, 406, 426, 458, 566, 577, 578, 602, 609, 626, 674, 683, 698, 714, 732, 754, 755, 773, 795, 815, 840, 856, 953, 966, 1049, 1122, 1204, 1243, 1318, 1334, 1402, 1420, 1449, 1457, 1581, 1589, 1657, 1687, 1718, 1732, 3013, 3024, 3052, 3070, 3238, 3242, 3322, 3342, 3418, 3461, 3464, 3482]}, "(0, 0, ζ)": {"ζ = 0": [0, 0, 0, 74, 86, 92, 110, 122, 128, 140, 141, 154, 169, 174, 188, 216, 223, 227, 253, 271, 293, 304, 319, 356, 418, 423, 444, 571, 574, 591, 598, 599, 623, 670, 674, 704, 709, 725, 746, 763, 766, 809, 825, 834, 849, 954, 966, 1052, 1121, 1204, 1247, 1320, 1338, 1419, 1424, 1449, 1461, 1595, 1605, 1646, 1708, 1710, 1740, 3013, 3024, 3052, 3070, 3231, 3264, 3321, 3336, 3413, 3449, 3466, 3506], "ζ = 1/4*": [10, 42, 66, 71, 90, 99, 110, 120, 125, 138, 143, 155, 169, 171, 190, 204, 222, 228, 253, 266, 297, 303, 320, 352, 406, 427, 451, 571, 578, 590, 599, 602, 620, 660, 681, 700, 711, 727, 747, 758, 766, 805, 825, 836, 857, 953, 966, 1052, 1121, 1204, 1246, 1321, 1341, 1417, 1425, 1449, 1461, 1595, 1605, 1649, 1700, 1719, 1737, 3013, 3024, 3052, 3070, 3230, 3264, 3322, 3335, 3414, 3443, 3470, 3502], "ζ = 1/2": [13, 64, 74, 82, 92, 108, 113, 119, 123, 141, 147, 157, 169, 170, 182, 195, 218, 236, 237, 267, 296, 310, 324, 344, 399, 428, 456, 571, 583, 588, 600, 609, 614, 652, 688, 695, 711, 731, 750, 751, 767, 801, 825, 837, 863, 953, 965, 1052, 1121, 1204, 1246, 1321, 1344, 1415, 1425, 1449, 1462, 1596, 1605, 1651, 1697, 1726, 1732, 3013, 3024, 3052, 3070, 3230, 3264, 3323, 3333, 3415, 3438, 3474, 3497]}}, "density_of_states": {"bin_width_cm-1": 200, "percent_of_modes": [21, 12, 8, 15, 7, 3, 6, 7, 5, 0, 0, 0, 0, 0, 0, 5, 5, 5]}, "mean_frequency_cm-1": 1096, "mean_frequency_by_element_cm-1": {"Mn": 181, "H": 1676, "C": 902, "O": 438}, "debye_temperature_of_the_mean_frequency_K": 2103, "widest_gap_cm-1": 1273, "branch_groups": [{"branches": 27, "range_cm-1": [0, 485], "kinetic_energy_percent": {"O": 69, "C": 12, "Mn": 11}}, {"branches": 6, "range_cm-1": [562, 632], "kinetic_energy_percent": {"H": 63, "C": 21, "O": 16}}, {"branches": 12, "range_cm-1": [652, 869], "kinetic_energy_percent": {"H": 78, "O": 12, "C": 10}}, {"branches": 1, "range_cm-1": [952, 956], "kinetic_energy_percent": {"O": 54, "C": 34, "H": 12}}, {"branches": 1, "range_cm-1": [964, 967], "kinetic_energy_percent": {"O": 44, "C": 41, "H": 16}}, {"branches": 1, "range_cm-1": [1044, 1052], "kinetic_energy_percent": {"C": 62, "H": 35}}, {"branches": 1, "range_cm-1": [1121, 1122], "kinetic_energy_percent": {"C": 68, "H": 29}}, {"branches": 1, "range_cm-1": [1202, 1204], "kinetic_energy_percent": {"H": 80, "C": 19}}, {"branches": 1, "range_cm-1": [1238, 1247], "kinetic_energy_percent": {"H": 64, "C": 24, "O": 12}}, {"branches": 1, "range_cm-1": [1318, 1321], "kinetic_energy_percent": {"H": 88, "C": 11}}, {"branches": 1, "range_cm-1": [1332, 1344], "kinetic_energy_percent": {"C": 44, "H": 36, "O": 20}}, {"branches": 2, "range_cm-1": [1396, 1430], "kinetic_energy_percent": {"C": 53, "H": 31, "O": 16}}, {"branches": 2, "range_cm-1": [1446, 1462], "kinetic_energy_percent": {"H": 77, "C": 21}}, {"branches": 2, "range_cm-1": [1566, 1619], "kinetic_energy_percent": {"C": 61, "O": 27, "H": 12}}, {"branches": 4, "range_cm-1": [1643, 1740], "kinetic_energy_percent": {"H": 89}}, {"branches": 1, "range_cm-1": [3013, 3014], "kinetic_energy_percent": {"H": 94}}, {"branches": 1, "range_cm-1": [3024, 3024], "kinetic_energy_percent": {"H": 95}}, {"branches": 1, "range_cm-1": [3052, 3052], "kinetic_energy_percent": {"H": 91}}, {"branches": 1, "range_cm-1": [3070, 3070], "kinetic_energy_percent": {"H": 91}}, {"branches": 2, "range_cm-1": [3228, 3281], "kinetic_energy_percent": {"H": 94}}, {"branches": 6, "range_cm-1": [3320, 3536], "kinetic_energy_percent": {"H": 94}}], "zero_point_energy_meV_per_atom": 203.8, "vibrational_free_energy_meV_per_atom": {"50 K": 204, "100 K": 202, "200 K": 196, "298 K": 186, "600 K": 132, "1000 K": 22}, "vibrational_entropy_J_per_K_mol_atoms": {"50 K": 1.1, "100 K": 3.6, "200 K": 8.2, "298 K": 12.1, "600 K": 21.7, "1000 K": 30.8}, "isochoric_heat_capacity_J_per_K_mol_atoms": {"50 K": 2.3, "100 K": 5.0, "200 K": 8.5, "298 K": 11.1, "600 K": 16.2, "1000 K": 19.6}, "isochoric_specific_heat_at_298_K_J_per_g_K": 1.14, "mean_on_site_force_constant_N_per_m": {"Mn": 151, "H": 243, "C": 846, "O": 476}, "rms_displacement_along_one_axis_at_298_K_Å": null, "rms_displacement_along_one_axis_at_0_K_Å": null, "rms_displacement_by_axis_at_298_K_Å": null}, "ground_state": {"method": "r²SCAN+U+rVV10", "program": "dft", "energy_above_hull_meV_per_atom": 51, "magnetic_order": "ferromagnetic", "kind_of_order_is_decided_in_this_method": false}, "notes_on_the_results": {"notes": ["The mode of 13 cm⁻¹ at q = (0, 0, 1/2) is within the calculation's noise of zero, and so might be imaginary.", "The zone's boundary is listed only where a wave doubles the cell. The softest mode there has 56% of its kinetic energy on O and 29% on Mn.", "A mode at Γ or on the zone's boundary is too soft, beside the calculation's noise, to be sure of its frequency or that it's real, so the displacements are unsettled and may be far off, and the sums at 50 to 200 K are less sure than the rest.", "The forces are those of its calculated ferromagnetic order at 0 K.", "The remaining notes are on the crystal's structure and ground state.", "Its volume ends 5% smaller than in the measured structure from which it began. The calculation leaves out thermal and zero-point expansion.", "The magnetic order is undecided, since the lowest states are too close to rank with confidence."]}, "run_times": {"this_property": ["r²SCAN+U+rVV10 single point, 352 runs (spin-polarised): from 7 s (25 atoms, 64 k-points) to 36 s (50 atoms, 32 k-points) on 16 vCPUs, summing to 2.1 h.", "PBEsol+U single point (25 atoms, 60 k-points, spin-polarised): 8 s on 16 vCPUs (AMD EPYC).", "PBEsol+U relaxation, 3 runs (25 atoms, spin-polarised): from 10 s (60 k-points, 2 steps) to 23 s (60 k-points, 14 steps) on 16 vCPUs (AMD EPYC), summing to 50 s.", "PBEsol+U single point with band energies, 3 runs (25 atoms, 196 k-points, spin-polarised): from 17 s (bands at 61 k-points) to 22 s (bands at 191 k-points) on 16 vCPUs (AMD EPYC), summing to 58 s.", "PBEsol+U DFPT permittivity and Born charges with their ground state (25 atoms, 60 k-points, further k-points of its own for the field's response, spin-polarised): 30 s on 16 vCPUs (AMD EPYC).", "phonopy, phonon spectrum and thermal properties from given force constants (25 atoms): 14 s on 4 vCPUs (AMD EPYC).", "phonopy, phonon density of states from given force constants (25 atoms): 6 s on 4 vCPUs (AMD EPYC).", "phonopy, phonon dispersion from given force constants (25 atoms): 2 s on 4 vCPUs (AMD EPYC).", "Together these used 34 vCPU-hours."]}}